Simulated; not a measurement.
{"formula": "C10H14CrN2NaO8", "space_group": "C2/c", "property": "band gap and magnetic moments under pressure", "method": {"name": "r²SCAN+rVV10, from cells of slightly less and more volume with the shape and atoms relaxed, at 0 K", "program": "dft", "known_error": "In our tests of r²SCAN on nine mostly stiff crystals without moments, the gap's dE/d ln V was on average 1.0 eV from the measured one and its dE/dP 7 meV per GPa, though a soft crystal's error per GPa can be many times that, and those tests say nothing of a magnet's slopes."}, "notes": ["Its molecules, chains or layers are only weakly bound to one another, so the modulus, and any slope per GPa, is rough.", "The remaining notes are on the crystal's structure and ground state.", "Without a U, the gap in r²SCAN+rVV10 of a compound with moments on an open d shell can be several times too narrow.", "r²SCAN+rVV10 can choose the wrong magnetic order, or give one to a crystal that really has none."], "caution": "Some of these results are doubtful; see the notes after them.", "values": {"gap_slope_with_pressure_meV_per_GPa": -28.0, "gap_slope_with_log_volume_eV": 0.57, "least_direct_gap_slope_with_log_volume_eV": -0.64, "log_moment_slope_with_log_volume": 0.02, "hydrostatic_bulk_modulus_GPa": 20.4}, "structure": {"cell": {"a": 16.426, "b": 6.09, "c": 13.569, "beta": 113.23}, "sites": [["Na", "4e", 0, 0.4761, 0.25], ["Cr", "4a", 0, 0, 0], ["C", "8f", 0.108, 0.2009, 0.6894], ["C", "8f", 0.1134, 0.1531, 0.4096], ["C", "8f", 0.1456, 0.3169, 0.096], ["C", "8f", 0.166, 0.0292, 0.9835], ["C", "8f", 0.1739, 0.0604, 0.6645], ["O", "8f", 0.0274, 0.2064, 0.6191], ["O", "8f", 0.0404, 0.2099, 0.4177], ["O", "8f", 0.1335, 0.308, 0.7732], ["O", "8f", 0.1391, 0.2342, 0.3439], ["N", "8f", 0.1326, 0.0808, 0.0676], ["H", "8f", 0.1042, 0.4142, 0.0269], ["H", "8f", 0.1264, 0.3475, 0.1628], ["H", "8f", 0.157, 0.173, 0.9321], ["H", "8f", 0.2084, 0.0431, 0.2339], ["H", "8f", 0.2154, 0.359, 0.1197], ["H", "8f", 0.2366, 0.0115, 0.5193], ["H", "8f", 0.2239, 0.1672, 0.655]], "relaxed_in": "r²SCAN+rVV10", "starting_structure": "a measured one from the Crystallography Open Database"}, "ground_state": {"method": "r²SCAN+rVV10", "program": "dft", "energy_above_hull_meV_per_atom": 155, "band_gap_eV": 3.5, "magnetic_order": "ferromagnetic", "kind_of_order_is_decided_in_this_method": false}, "notes_on_the_results": {"notes": ["With 2% less and more volume (steps of 0.02 in ln V), and the shape and atoms relaxed, in the same magnetic order, the pressure changes by +0.45 and −0.37 GPa, which is a bulk modulus of 20.4 GPa. Each 1% of volume changes a by 0.29%, b by 0.57% and c by 0.08%, and the angles too.", "The r²SCAN+rVV10 gap changes by −13 meV when squeezed and by +10 meV when stretched, so dE/d ln V is 0.57 eV and dE/dP is −28.0 meV per GPa.", "The least direct gap changes by +13 meV when squeezed and by −13 meV when stretched, so its dE/d ln V is −0.64 eV and its dE/dP is 31.4 meV per GPa.", "The integral of the spin density's size, which is 0.09 μB per atom, changes by −0.04% when squeezed and by +0.04% when stretched, so d ln m/d ln V is 0.02. The net moment doesn't change.", "A slope of under 1 eV in the volume is within the method's error, so even its sign is unsure.", "The remaining notes are on the crystal's structure and ground state.", "Its volume ends 6% smaller than in the measured structure from which it began. The calculation leaves out thermal and zero-point expansion.", "The magnetic order is undecided, since the lowest states are too close to rank with confidence."]}, "run_times": {"this_property": ["r²SCAN+rVV10 relaxation in a fixed cell, 7 runs (72 atoms, 72 k-points, spin-polarised): from 54 s (1 step) to 2.8 min (7 steps) on 16 vCPUs (Intel Xeon), summing to 15 min.", "r²SCAN+rVV10 single point with band energies, 3 runs (72 atoms, 72 k-points, bands at 28 k-points, spin-polarised): 75 s to 1.7 min each on 16 vCPUs (Intel Xeon), summing to 4.2 min.", "Together these used 5.0 vCPU-hours."]}}